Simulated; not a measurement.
{"formula": "Y3Rh4B4C3", "space_group": "I4/mmm", "property": "relaxed structure and formation energy", "method": {"name": "r²SCAN", "program": "dft", "known_error": "On alloys and other crystals with few anions or none in our tests, it missed measured formation enthalpies by 0.05 eV per atom and volumes by 1.5% on average. Its competing phases and elements may have used any of our builds. Put on one zero, their energies agreed within 0.13 meV per atom in nine of ten, but about one magnetic run in fifty ended in another state."}, "notes": ["A learned potential took the relaxation's first steps, and DFT finished it. No distortion of lower symmetry was looked for, except any that an order of spins or orbitals brings, so the crystal may be unstable against one.", "The hull is built from a list of measured and predicted phases of these elements, in the same method. Most of those were relaxed by a learned potential and then loosely by DFT, which in a few left the potential's cell as it was.", "In our tests the cohesive energies of 22 transition metals missed by 0.4 eV per atom on average, and a compound carries its elements' errors in proportion.", "The states at the Fermi level are averaged over about 0.1 eV.", "A label such as Y1 counts that element's sites, in the structure's order.", "Our list of phases has no other structure of this formula, so none was compared."], "structure": {"cell": {"a": 3.727, "c": 25.872}, "sites": [["Y", "2a", 0, 0, 0], ["Y", "4e", 0, 0, 0.298], ["Rh", "8g", 0, 0.5, 0.1015], ["B", "4e", 0, 0, 0.1475], ["B", "4e", 0, 0, 0.4424], ["C", "2b", 0, 0, 0.5], ["C", "4e", 0, 0, 0.2054]], "relaxed_in": "r²SCAN", "before_relaxation": {"source": "a calculated one from the Open Quantum Materials Database", "space_group": "I4/mmm", "cell": {"a": 3.753, "c": 25.911}, "sites": [["Y", "2a", 0, 0, 0], ["Y", "4e", 0, 0, 0.298], ["Rh", "8g", 0, 0.5, 0.1015], ["B", "4e", 0, 0, 0.1475], ["B", "4e", 0, 0, 0.4424], ["C", "2b", 0, 0, 0.5], ["C", "4e", 0, 0, 0.2055]]}}, "values": {"formation_energy_eV_per_atom": -0.648, "energy_above_hull_meV_per_atom": 29, "cohesive_energy_eV_per_atom": 6.49, "band_gap_eV": 0.0, "states_at_fermi_level_per_eV_per_atom": 0.33, "unenhanced_sommerfeld_coefficient_mJ_per_K2_per_mol_of_atoms": 0.77, "density_g_per_cm3": 7.0, "volume_Å3_per_atom": 12.83, "magnetic_order": "none", "dimensions_of_bonding": 3, "is_polar": false, "nearest_neighbours_Å": {"B–C": 1.49, "Rh–B": 2.18, "Y–C": 2.4}, "neighbours": {"Y1": "4 C at 2.64 Å, 8 B at 3.03 Å and 8 Rh at 3.22 Å", "Y2": "5 C (1 at 2.40 and 4 at 2.64 Å), 4 B at 2.99 Å, 4 Rh at 3.20 Å and 8 Y (4 at 3.62 and 4 at 3.73 Å)", "Rh": "4 B (2 at 2.18 and 2 at 2.21 Å), 4 Rh at 2.64 Å and 4 Y (2 at 3.20 and 2 at 3.22 Å) [RhB₄ tetrahedron, angles 106 to 117°]", "B1 and B2": "1 C at 1.49 to 1.50 Å and 4 Rh at 2.18 to 2.21 Å", "C1": "2 B at 1.49 Å (180° apart) and 4 Y at 2.64 Å", "C2": "1 B at 1.50 Å and 5 Y (1 at 2.40 and 4 at 2.64 Å)"}, "lowest_mixture_of_other_formulas": [{"formula": "YRh3B", "space_group": "Pm-3m", "share_of_atoms": 0.476, "formation_energy_eV_per_atom": -0.828, "structure_is_from": "the Materials Project"}, {"formula": "YB2C2", "space_group": "P4/mbm", "share_of_atoms": 0.436, "formation_energy_eV_per_atom": -0.537, "structure_is_from": "the Materials Project"}, {"formula": "Y4B3C4", "space_group": "P-1", "share_of_atoms": 0.058, "formation_energy_eV_per_atom": -0.607, "structure_is_by_analogy": true}, {"formula": "Y4C7", "space_group": "P2_1/c", "share_of_atoms": 0.029, "formation_energy_eV_per_atom": -0.451, "structure_is_from": "the Materials Project"}], "energy_above_that_mixture_meV_per_atom": 29}, "notes_on_the_results": {"notes": ["Through its 4 C, Y1 shares edges with 4 Y, and corners with 4 Y (Y–C–Y 180°). Through its 5 C, Y2 shares edges with 8 Y, and corners with 4 Y (Y–C–Y 176°). That count leaves out Rh and B.", "The formation energy is relative to hcp Y (ferromagnetic in r²SCAN, unlike the real metal; the moments lower that metal by about 40 meV per Y atom), fcc Rh, α-rhombohedral B and graphite.", "No lower state came from starting with parallel spins."]}, "run_times": {"relaxation_and_ground_state": ["The learned potential PET-MAD, first guess at the structure, which DFT may not use (14 atoms): 16 s on 4 vCPUs (AMD EPYC).", "r²SCAN single point, 5 runs (14 atoms): from 8 s (200 k-points, light settings) to 15 s (484 k-points) on 4 vCPUs (AMD EPYC), summing to 61 s.", "r²SCAN relaxation (14 atoms, 200 k-points, 5 steps): 9 s on 16 vCPUs (AMD EPYC).", "r²SCAN single point with band energies (14 atoms, 256 k-points, bands at 152 k-points): 14 s on 16 vCPUs (AMD EPYC).", "Together these used 11 vCPU-minutes."]}}